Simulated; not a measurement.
{"material": "amorphous B₆₁N₃₉ at 2.630 g/cm³", "family": "covalent amorphous films", "design": {"base": "B", "second": "N", "second_percent": 39, "third": null, "third_percent": 0, "fourth": null, "fourth_percent": 0, "packing": 79}, "nominal_atomic_percent": {"B": 61.0, "N": 39.0}, "method": "One cell of this glass, which learned potentials quenched from the melt and DFT then relaxed. One cell's values scatter about the glass's. Springs hindered gas molecules from forming while it was hot, and where there is Si they also hinder any O from bonding to C or H. The density is an input. So fast a quench leaves far more dangling bonds than a real film has, and the composition may really crystallise or unmix. VASP then calculated the cells in r²SCAN+rVV10 at one k-point, without spin. A cell counts as relaxed if no force is over 0.15 eV/Å. A learned potential proposes how the ions follow a strain or a field, and directions in which it slides are pinned. That can leave one cell's modulus a fifth too high. The moduli are Voigt's averages, an upper bound. Neighbours are counted within 0.4 Å of the sum of their covalent radii but not across four-membered rings, and their means are over the atoms other than hydrogen. The mean bond length averages each kind of bond's median, and leaves out bonds to hydrogen. The formation energy is from the elements' crystals and molecules, whose runs had their own cutoff and k-meshes, with no correction. The electrons' responses are plain r²SCAN's. The spectrum is of independent electrons on a finer mesh, with the empty bands raised by HSE06's shift. The index is at 633 nm, from ε∞ in a finite field, with that spectrum's dispersion. A defect's absorption can pull a cell's index below √ε∞.", "check_against_measurements": {"summary": "Against measurements on deposited films, at their measured densities, this method's mean error, and its root-mean-square error in a change, were: Young's modulus 15% high and 31% (9 cases, and 4 with no value); index 31% high and 76% (10 cases, and 7 with no value); dielectric constant κ 4% low and 23% (13 cases, and 1 with no value). Over amorphous materials of all sorts, they were 1% high and 2% for 50 bond lengths, and 1% high and 13% for 53 coordination numbers. The index did no better than predicting no change. No formation energy or thermal conductivity was compared.", "properties": {"Young's modulus": {"bar": "missed, with an error in a change of 31%, against a bar of 22% and 143% for predicting no change", "least_change_taken_as_resolved": "37%"}, "dielectric constant κ": {"bar": "missed, with an error in a change of 23%, against a bar of 15% and 40% for predicting no change", "least_change_taken_as_resolved": "27%"}, "mean bond length": {"bar": "missed, with an error in a change of 2.7% among films, against a bar of 2% and 22% for predicting no change", "least_change_taken_as_resolved": "4%"}, "mean coordination number": {"bar": "missed, with an error in a change of 13% (15% among films), against a bar of 10% and 69% for predicting no change", "least_change_taken_as_resolved": "17%"}}, "failed": {"refractive index": "an error in a change of 76%, against a bar of 3.5% and 18% for predicting no change"}}, "atoms_in_the_cell": {"B": 61, "N": 39}, "density_g_per_cm3": 2.63, "youngs_modulus_gpa": 377.949, "mean_coordination": 3.82, "mean_bond_length_angstrom": 1.582, "formation_energy_ev_per_atom": -0.68, "pressure_gpa": -2.429, "bulk_modulus_gpa": 214.463, "shear_modulus_gpa": 156.659, "hse06_gap_between_levels_at_gamma_ev": 0.665, "failures": ["It gave no response to a field. Its ε∞ was very uneven or far too large, as a level in the gap can make it, and is left out."], "structure_from_the_learned_potential": {"cubic_cell_side_angstrom": 9.131, "positions_angstrom": {"B": [[6.16, 7.442, 0.751], [7.262, 8.629, 0.118], [8.927, 2.558, 1.325], [1.856, 6.556, 7.431], [3.058, 1.69, 7.316], [3.321, 0.274, 0.424], [3.276, 6.929, 4.35], [1.185, 5.704, 4.347], [4.257, 5.975, 7.065], [5.946, 5.711, 0.924], [0.292, 0.662, 4.507], [0.665, 2.305, 7.398], [7.854, 2.844, 4.693], [4.486, 6.73, 3.178], [6.535, 1.958, 5.243], [4.834, 8.212, 2.585], [5.039, 0.416, 3.487], [7.02, 6.583, 4.692], [4.891, 7.829, 4.452], [5.621, 1.053, 7.625], [1.499, 7.815, 3.215], [3.044, 6.188, 1.505], [6.019, 6.77, 2.352], [6.833, 5.352, 6.983], [5.61, 3.633, 3.81], [8.544, 6.353, 2.768], [6.633, 4.08, 0.979], [4.816, 8.672, 8.947], [7.097, 3.472, 3.099], [3.145, 7.534, 2.613], [5.196, 6.581, 8.79], [1.259, 9.02, 7.238], [4.742, 5.359, 2.178], [7.367, 2.951, 7.197], [7.738, 5.378, 0.41], [0.086, 4.704, 7.692], [2.546, 4.101, 7.765], [8.584, 7.195, 7.63], [6.332, 1.69, 0.934], [3.083, 4.601, 5.397], [6.125, 7.806, 6.868], [3.608, 8.372, 6.724], [4.336, 2.793, 0.035], [7.085, 8.905, 4.719], [1.932, 7.488, 1.377], [3.204, 3.688, 3.194], [8.063, 0.416, 6.758], [5.02, 3.462, 6.67], [2.431, 4.549, 1.093], [8.215, 4.418, 4.952], [1.292, 5.884, 1.14], [3.905, 2.3, 4.653], [0.753, 0.411, 0.732], [8.389, 2.328, 2.974], [6.796, 1.669, 2.822], [1.164, 3.232, 4.469], [2.267, 2.289, 1.304], [8.269, 4.01, 1.657], [2.835, 0.095, 4.213], [4.169, 5.459, 0.439], [7.889, 1.261, 1.607]], "N": [[7.444, 5.553, 5.54], [3.446, 4.151, 9.05], [3.816, 1.134, 3.9], [8.372, 9.094, 5.22], [3.567, 8.218, 5.108], [5.02, 8.761, 7.297], [1.468, 5.143, 7.645], [3.441, 1.707, 0.722], [1.428, 9.13, 3.931], [2.3, 3.518, 2.137], [8.85, 5.55, 1.523], [0.501, 4.481, 4.618], [6.353, 0.846, 4.041], [1.982, 8.776, 0.621], [2.523, 5.764, 4.817], [0.16, 2.143, 4.306], [0.575, 6.715, 3.601], [2.64, 0.321, 7.084], [0.818, 7.578, 7.374], [4.504, 2.197, 7.567], [6.231, 7.771, 5.246], [4.525, 4.198, 3.083], [8.124, 5.723, 8.017], [0.265, 0.922, 7.257], [5.748, 2.978, 0.634], [6.357, 3.941, 7.148], [5.687, 6.384, 7.293], [7.533, 8.235, 7.527], [2.74, 3.287, 4.641], [6.057, 0.599, 9.093], [7.228, 6.634, 3.236], [8.769, 3.33, 7.483], [6.888, 1.512, 6.784], [3.214, 6.946, 7.18], [2.065, 2.718, 7.426], [5.228, 2.855, 5.112], [8.459, 0.06, 0.91], [0.986, 1.84, 0.936], [3.924, 4.58, 6.574]]}}, "structure_relaxed_by_dft": {"cubic_cell_side_angstrom": 9.131, "positions_angstrom": {"B": [[6.153, 7.433, 0.709], [7.273, 8.616, 0.077], [8.925, 2.551, 1.319], [1.842, 6.56, 7.457], [3.062, 1.681, 7.34], [3.352, 0.273, 0.408], [3.25, 6.932, 4.354], [1.183, 5.699, 4.356], [4.243, 5.97, 7.147], [5.961, 5.723, 0.952], [0.282, 0.657, 4.53], [0.661, 2.303, 7.387], [7.839, 2.878, 4.705], [4.492, 6.741, 3.171], [6.526, 1.97, 5.238], [4.831, 8.212, 2.59], [5.005, 0.458, 3.458], [7.039, 6.607, 4.687], [4.881, 7.829, 4.463], [5.634, 1.071, 7.609], [1.571, 7.802, 3.376], [2.958, 6.161, 1.366], [6.027, 6.834, 2.346], [6.829, 5.35, 6.962], [5.607, 3.63, 3.808], [8.552, 6.393, 2.748], [6.636, 4.068, 1.08], [4.859, 8.716, 8.91], [7.068, 3.415, 3.051], [3.101, 7.419, 2.572], [5.231, 6.518, 8.743], [1.246, 9.018, 7.246], [4.809, 5.341, 2.179], [7.361, 2.957, 7.166], [7.698, 5.351, 0.402], [0.07, 4.69, 7.714], [2.551, 4.086, 7.766], [8.567, 7.196, 7.628], [6.363, 1.705, 0.919], [3.07, 4.605, 5.432], [6.12, 7.807, 6.855], [3.599, 8.357, 6.737], [4.367, 2.769, 0.038], [7.063, 8.908, 4.694], [1.991, 7.465, 1.179], [3.184, 3.731, 3.233], [8.054, 0.412, 6.737], [5.018, 3.463, 6.685], [2.573, 4.52, 1.154], [8.209, 4.416, 4.987], [1.217, 5.973, 1.175], [3.895, 2.327, 4.693], [0.763, 0.415, 0.714], [8.357, 2.287, 2.957], [6.784, 1.628, 2.79], [1.139, 3.234, 4.513], [2.285, 2.261, 1.291], [8.286, 4.012, 1.619], [2.855, 0.19, 4.356], [4.185, 5.439, 0.344], [7.922, 1.224, 1.618]], "N": [[7.435, 5.567, 5.525], [3.45, 4.123, 9.067], [3.796, 1.183, 3.916], [8.345, 9.073, 5.193], [3.583, 8.227, 5.111], [5.015, 8.755, 7.294], [1.454, 5.135, 7.712], [3.462, 1.693, 0.704], [1.468, 9.104, 4.044], [2.339, 3.501, 2.134], [8.856, 5.584, 1.485], [0.496, 4.49, 4.644], [6.315, 0.844, 4.043], [1.995, 8.784, 0.601], [2.532, 5.762, 4.83], [0.154, 2.141, 4.305], [0.594, 6.717, 3.574], [2.636, 0.317, 7.072], [0.8, 7.573, 7.379], [4.515, 2.194, 7.57], [6.209, 7.775, 5.234], [4.505, 4.257, 3.133], [8.109, 5.718, 8.015], [0.257, 0.923, 7.22], [5.754, 2.987, 0.643], [6.351, 3.948, 7.151], [5.699, 6.385, 7.272], [7.522, 8.237, 7.519], [2.721, 3.305, 4.681], [6.084, 0.617, 9.066], [7.246, 6.676, 3.227], [8.762, 3.323, 7.482], [6.875, 1.515, 6.756], [3.192, 6.953, 7.195], [2.065, 2.711, 7.418], [5.209, 2.869, 5.126], [8.485, 0.006, 0.888], [1.0, 1.841, 0.929], [3.892, 4.572, 6.633]]}}, "run_times": ["melt and quenches on learned NEPs in LAMMPS, and an anneal on PET-MAD-S 1.6, 6 runs (100 atoms): 5,319 to 6,138 s each on 4 vCPUs (AMD EPYC).", "r²SCAN+rVV10 relaxation in VASP, 4 runs (100 atoms): 309 to 681 s each on 16 vCPUs (AMD EPYC, Intel Xeon).", "r²SCAN response to a field in VASP, 2 runs (100 atoms): 417 to 705 s each on 16 vCPUs (AMD EPYC, Intel Xeon).", "r²SCAN+rVV10 force constants in VASP, 2 runs (100 atoms): 651 to 696 s each on 16 vCPUs (AMD EPYC).", "r²SCAN+rVV10 elastic constants in VASP, 4 runs (100 atoms): 405 to 1,089 s each on 16 vCPUs (AMD EPYC, Intel Xeon).", "HSE06 levels in VASP, 2 runs (100 atoms): 51 to 75 s each on 16 vCPUs (AMD EPYC, Intel Xeon).", "r²SCAN optical spectrum in VASP, 2 runs (100 atoms): 269 to 320 s each on 16 vCPUs (AMD EPYC)."]}